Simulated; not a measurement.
{"formula": "Sn2IF3", "space_group": "Cmcm", "property": "surface energy and band edges", "of": {"face": "(1 7 2)", "termination": "Sn2IF3, with Sn2IF3 at 1.70 Å beneath it as cut"}, "method": {"name": "r²SCAN on a slab, with HSE06 for the band edges that are marked so", "program": "dft", "known_error": "In our tests on ten faces, ionisation energies were on average 0.4 eV off in HSE06 and 0.8 in r²SCAN, and up to 1.1 and 1.7 too low (MgO), and seven faces' affinities 0.3 and 0.4 eV off on average, and up to 0.9 and 1.2; the surface energy is untested."}, "notes": ["The cut breaks 9.8 Sn–I (3.52 to 3.93 Å) and 6.1 Sn–F (2.13 to 2.36 Å) bonds per nm², for the two new faces together.", "The slab is bare and stoichiometric. A learned potential (PET-OMat) chose its cut and starting positions, from which r²SCAN relaxed it, with its middle held. A reconstruction may have been missed.", "The remaining notes are on the crystal's structure and ground state.", "The gap of a halide in r²SCAN is typically 25 to 35% too narrow, by our tests.", "With spin–orbit coupling a gap in r²SCAN is usually too narrow, so it needn't be nearer the real one than the gap without."], "caution": "Some of these results are doubtful; see the notes after them.", "values": {"surface_energy_J_per_m2": 0.16, "ionisation_energy_eV": 5.69, "electron_affinity_eV": 2.88, "ionisation_energy_hse06_eV": 5.98, "electron_affinity_hse06_eV": 2.72, "gap_at_face_eV": 2.81, "tensile_surface_stress_averaged_over_directions_N_per_m": 0.0, "outer_atoms_move_out_from_slab_middle_A": {"F": {"least": -0.6, "greatest": 0.48}, "Sn": {"least": -0.36, "greatest": 0.94}, "I": {"least": -0.08, "greatest": 2.53}}}, "structure": {"cell": {"a": 4.311, "b": 14.168, "c": 9.055}, "sites": [["Sn", "8f", 0, 0.1416, 0.0382], ["I", "4c", 0, 0.4987, 0.25], ["F", "4c", 0, 0.2077, 0.25], ["F", "8f", 0, 0.2902, 0.5399]], "relaxed_in": "r²SCAN", "starting_structure": "a calculated one from the Materials Project", "slab": {"atoms": 120, "thickness_A": 17.0, "surface_cell": {"a": 12.5, "b": 13.19, "gamma": 80.8}}}, "ground_state": {"method": "r²SCAN", "program": "dft", "energy_above_hull_meV_per_atom": 0, "magnetic_order": "none"}, "notes_on_the_results": {"notes": ["Relaxing forms new Sn–F bonds of 2.39 Å in place of severed ones.", "It moves I atoms by up to 5.8 Å, so the values are of a face that has rearranged, and may no longer end as it was cut.", "The values leave out spin–orbit coupling, which takes the crystal's gap from 2.81 to 2.69 eV, and can move both band edges.", "Another cut of this face gives 0.14 J/m²."]}, "run_times": {"this_property": ["The learned potential PET-OMat, first guess at the structure, which DFT may not use (12 atoms): 8 s on 4 vCPUs (AMD EPYC).", "The learned potential PET-OMat, screening and relaxations of candidate slabs, 3 runs (at most 128 atoms): from 56 s (1 face) to 3.9 min (14 faces) on 16 vCPUs, summing to 8.0 min.", "r²SCAN relaxation in a fixed cell, 10 runs (cell with vacuum): from 17 s (24 atoms, 8 k-points, 4 steps) to 7.4 min (120 atoms, 4 k-points, 8 steps) on 16 vCPUs (Intel Xeon), summing to 29 min.", "r²SCAN single point, 6 runs: from 27 s (12 atoms, 60 k-points) to 68 s (60 atoms, 2 k-points, cell with vacuum) on 4 vCPUs (Intel Xeon), summing to 4.0 min.", "r²SCAN single point, 12 runs (cell with vacuum): from 13 s (84 atoms, 1 k-point) to 2.7 min (84 atoms, 4 k-points) on 16 vCPUs, summing to 14 min.", "r²SCAN single point with band energies, 5 runs (cell with vacuum): from 52 s (36 atoms, 15 k-points, bands at 21 k-points) to 5.2 min (120 atoms, 4 k-points, bands at 14 k-points) on 16 vCPUs (Intel Xeon), summing to 15 min.", "r²SCAN single point with band energies, 2 runs (12 atoms, bands at 1 k-point): 16 s (45 k-points) and 20 s (48 k-points) on 4 vCPUs (Intel Xeon).", "HSE06 single point with band energies (12 atoms, 48 k-points, bands at 6 k-points): 40 s on 16 vCPUs (AMD EPYC).", "HSE06 single point, 5 runs (cell with vacuum): from 56 s (24 atoms, 6 k-points) to 3.3 min (60 atoms, 2 k-points) on 16 vCPUs (Intel Xeon), summing to 11 min.", "Together these used 21 vCPU-hours.", "These runs were for 5 cuts of its faces together."]}}